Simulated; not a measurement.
{"formula": "ScZr5Ga3", "space_group": "P6_3/mcm", "property": "electric field gradients and quadrupole couplings", "method": {"name": "r²SCAN", "program": "dft", "known_error": "In our tests on 74 crystals, none a known magnet or with a U, 83 quadrupole couplings lay typically 10% from the measured ones, but small ones can be far off, and in four salts with nearly degenerate d orbitals Fe's Mössbauer splittings were mostly 1.6 to 3 times too large."}, "notes": ["The gradients are for atoms at rest. Vzz is the tensor's principal value of largest size. A coupling is the size of eQVzz/h, for the isotope's tabulated quadrupole moment Q (Stone, IAEA, INDC(NDS)-0833, 2021). A site's number counts its element's sites in the structure's order.", "The gradients are those of the magnetic state, whose order, uneven filling of the orbitals or slight distortion can give a site a gradient or an asymmetry that the structure's symmetry forbids. Where it makes a site's atoms differ, the largest is given. An NQR line leaves out the hyperfine field of that order, which would split it.", "The remaining notes are on the crystal's structure and ground state.", "r²SCAN can give a metal moments that are too large, or that the real one lacks, and can choose the wrong order."], "caution": "Some of these results are doubtful; see the notes after them.", "structure": {"cell": {"a": 8.417, "c": 5.869}, "sites": [["Sc", "2b", 0, 0, 0], ["Zr", "4d", "1/3", "2/3", 0], ["Zr", "6g", 0.3337, 0, 0.25], ["Ga", "6g", 0.6656, 0, 0.25]], "relaxed_in": "r²SCAN", "starting_structure": "a calculated one from the Alexandria database"}, "values": {"sites": {"Sc": {"Vzz_1e21_V_per_m2": 1.04, "asymmetry": 0.0, "isotope": "45Sc", "quadrupole_coupling_size_MHz": 5.53, "highest_NQR_line_MHz": 1.18}, "Zr1": {"Vzz_1e21_V_per_m2": 3.96, "asymmetry": 0.0, "isotope": "91Zr", "quadrupole_coupling_size_MHz": 16.8, "highest_NQR_line_MHz": 5.05}, "Zr2": {"Vzz_1e21_V_per_m2": -4.47, "asymmetry": 0.67, "isotope": "91Zr", "quadrupole_coupling_size_MHz": 19.0, "highest_NQR_line_MHz": 5.32}, "Ga": {"Vzz_1e21_V_per_m2": 1.52, "asymmetry": 0.62, "Vzz_axis": "along c (towards a neighbouring Zr)", "isotope": "69Ga", "quadrupole_coupling_size_MHz": 6.29, "highest_NQR_line_MHz": 3.34}}}, "ground_state": {"method": "r²SCAN", "program": "dft", "energy_above_hull_meV_per_atom": 43, "magnetic_order": "ferromagnetic"}, "notes_on_the_results": {"notes": ["By Löwdin's projections, Ga's p orbital along the axis of Vzz holds 0.87 electrons, and the two across it 0.91 each on average. These counts move charge from anions to cations, so they compare only between sites with like neighbours, and to about 0.03 electron. In our tests an imbalance of under 0.2 electron followed the gradient poorly.", "At Sc, Zr1 and Zr2, a coarser mesh of k-points may change the gradient by up to a quarter, or by 0.04 × 10²¹ V/m² where it is small."]}, "run_times": {"this_property": ["r²SCAN single point with electric field gradients, 2 runs (18 atoms, spin-polarised): 30 s (324 k-points) and 31 s (704 k-points) on 16 vCPUs (AMD EPYC).", "r²SCAN single point (18 atoms, 432 k-points, spin-polarised): 55 s on 16 vCPUs (AMD EPYC).", "Together these used 31 vCPU-minutes."]}}